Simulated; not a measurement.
{"formula": "SrAg4Al9", "space_group": "I4/mcm", "property": "optical response and colour of a metal", "method": {"name": "r²SCAN", "program": "dft", "known_error": "In our tests on 21 metals, its reflectance near 633 nm missed the measured one by 4 percentage points in the median, but by 19 to 28 in copper, TiN and AuAl₂, and in an earlier test by 38 in VN."}, "notes": ["The spectrum is that of independent particles, without local fields or spin–orbit coupling. The free electrons' damping isn't calculated, but taken as 0.1 eV. The transitions between bands are smeared by 0.1 eV, and their lifetimes, which would smooth peaks and dips, are left out.", "A reflectance is a flat surface's at normal incidence, and the colour is that of its mirror reflection in daylight. They and ε are means over polarisations. The film is free-standing and has that mean ε, and the sunlight is AM1.5G. The sphere is far smaller than the wavelength, and a value for a range is a mean over photon energy.", "r²SCAN puts the filled d bands of Ag too high, so any transitions from them begin too low, in a true metal by some tenths of an eV.", "The lowest plasmon is taken as the first energy at which ε₁ rises through zero with an ε₂ under 2, or under 5 if that zero is sharp. The strongest peak of energy loss can lie far higher. Over 8 eV ε₁ often grazes zero, so the plasmon can be many eV wide, and another zero could have counted. Its energy hasn't been tested against measurement."], "values": {"unscreened_plasma_energy_of_free_electrons_eV": 4.46, "least_unscreened_plasma_energy_over_polarisations_eV": 3.97, "polarisation_of_plasmon_and_onset": "along c", "lowest_plasmon_eV": 13.98, "interband_onset_eV": null, "reflectance_percent": {"450 nm": 69, "550 nm": 71, "633 nm": 71, "650 nm": 71}, "permittivity_at_633_nm": {"ε1": -15, "ε2": 25}, "interband_ε2": {"0.5 eV": 135, "0.75 eV": 85, "1 eV": 58, "1.25 eV": 44, "1.5 eV": 34, "2 eV": 25, "3 eV": 14, "5 eV": 3.0}, "plasmonic_quality_−ε1/ε2_at_633_nm": 0.6, "colour_CIELAB": {"L*": 87, "a*": -1, "b*": 1, "C*": 1}, "sunlight_absorbed_by_an_opaque_piece_percent": 26, "daylight_through_a_10_nm_film_percent": 16, "width_of_hyperbolic_range_eV": 0.0, "absorption_of_a_small_sphere_in_water_um2_per_um3": {"400 to 700 nm": 11, "700 to 1350 nm": 2.8}, "mean_interband_ε2_from_800_to_2500_nm": 66}, "structure": {"cell": {"a": 8.888, "c": 13.098}, "sites": [["Sr", "4a", 0, 0, 0.25], ["Ag", "16l", 0.1748, 0.6748, 0.1245], ["Al", "4d", 0, 0.5, 0], ["Al", "16k", 0.0667, 0.2036, 0], ["Al", "16l", 0.1217, 0.6217, 0.3224]], "relaxed_in": "r²SCAN", "starting_structure": "a calculated one from the Alexandria database"}, "ground_state": {"method": "r²SCAN", "program": "dft", "energy_above_hull_meV_per_atom": 37, "magnetic_order": "none"}, "notes_on_the_results": {"notes": ["The free electrons' plasma energy is 4.46 eV (4.0 across c and 5.3 along c). The plasmon is given for light polarised along c, where the crystal conducts best. With the transitions between bands, the lowest plasmon lies at 13.98 eV, where that polarisation's ε₁ rises through zero and ε₂, with the free electrons' part, is 0.57.", "For light polarised along c, the ε₂ of the transitions between bands is already over 1 at 0.3 eV, the lowest energy that is looked at, so no onset is given. A clear window, in which it stays under 1 just above the plasmon, is looked for only where the plasmon lies under 5 eV.", "At 633 nm, by axis, ε is −12 + 29i across c and −22 + 18i along c. Depending on the polarisation, it reflects 68% across c and 78% along c, a contrast of 10 points.", "The absorption of a small sphere of it in water has no strong, clear peak between 0.5 and 5 eV, but rises to 126 μm² per μm³ by 5 eV. The sphere's plasmon needs ε₁ near −3.5 and a small ε₂."]}, "run_times": {"this_property": ["r²SCAN single point with independent-particle optics (28 atoms, 5×5×5 k-mesh, 275 bands, k·p interpolation between the k-points): 52 s on 16 vCPUs (AMD EPYC)."]}}